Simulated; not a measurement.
{"film": "amorphous InGaZnO₄ of low density (5.53 g/cm³)", "defect": "one added O", "series": "Added O atoms in amorphous InGaZnO₄ of low density (5.53 g/cm³), from site to site", "method": "Plane-wave PAW DFT in our DFT code, at the one k-point (¼, ¼, ¼) and at the film's own fixed lattice. r²SCAN found the structures, with the middle of a smooth cutoff at 330 eV in the searches and then at 540 eV. HSE06, DD-PBE0 and HISS are single points at those structures, at 510 eV. DD-PBE0 has 1/ε∞ = 0.292 of exact exchange, by the film's calculated ε∞, and HISS is a double range-separated hybrid. An even number of electrons was relaxed without spin, and then tested for a lower magnetic state in r²SCAN, but in the hybrids only at a peroxide's saddles with a narrow gap. \"HSE06, relaxed\" is no single point, but has each structure converged again in HSE06. At each charge DFT relaxed starting structures about the site. Where a first round of those gave a form of the wanted sort, with an even number of electrons, a learned potential proposed more. The lowest form of that sort was taken, which needn't be the lowest in the cell. Where hops were searched, it then settled, step by step, into any lower minimum that it reaches with its charge kept, either over less than 0.2 eV or, if that minimum is no hop away, by a way no higher than its lowest hop. The film wasn't annealed about it. At −2 the added O is an oxide ion like the rest, and is taken to be the one that is left over when all O are matched to the perfect film's sites by the least movement. At 0 two O are bonded, as a peroxide. The first starts lay within about 3.5 Å of the chosen O, and were followed wherever they relaxed to. The charge −1, which has one hole within 4.2 Å of the added O, was searched from their forms. A single hole counts as trapped if two atoms have at least 0.45 of its spin in r²SCAN, by Hirshfeld's moments. r²SCAN tends to spread a hole, and to distort the film too little about it. It may find none where a hybrid would, and the hybrids' single points may bind one too weakly. That, or a missed form, would make the correlation energy U too low. So a hole was also relaxed in HSE06 directly, with the metals pushed back from one O near the defect, and the spin set there. It began from r²SCAN's lowest minimum, or from the form with no hole, and r²SCAN's starts may include its result. In \"HSE06, relaxed\", levels and comparisons between sites take the lower of the two forms, unless that hole went over 4.2 Å away. Where it's over 0.1 eV the lower, those comparisons leave out the other methods' values that involve this charge, as a film's means always do. They leave out those values in every method where HSE06's hole didn't stay at the defect, and r²SCAN's lies over 0.2 eV above one that spread or went elsewhere. A formation energy has the Fermi level at the same method's conduction edge, counts O from ½O₂ at rest, and has Kumagai and Oba's correction for a charge's images. A level (q/q′) is the Fermi level at which those charges' lowest forms tie. Unless they say otherwise, levels are counted from the same method's conduction edge in the perfect cell, with its atoms at rest, so a positive one is in the band. The valence edge is that cell's highest filled level, and a level under it means that the holes would rather be in the band. Two charges' forms may lie at different places, and what is calculated from both then includes the energy of that move. The edges are from a 2×2×2 mesh through Γ. Electrons that spread over more than a quarter of the atoms are the band's, and give no value. Atoms' charges and spins, lengths and harmonic wavenumbers are r²SCAN's, the last with all but the defect's own atoms held. A free energy adds the ideal gases, those atoms' modes and an O₂'s spin states, less the chosen O's three modes for each O of the film that those atoms include or replace, and no other change in the film's vibrations or edges. To see whether the glass itself had relaxed, each of r²SCAN's forms was undone and relaxed, which can miss a gain. A form one hop away wasn't, and may include one. It's the end of a hop that was recorded, and others may end lower. In, Ga and Zn count as bonded to O, F or N within 2.65, 2.35 and 2.5 Å, and to Cl within 0.35 more. Two anions are bonded within 2.1 Å, or 2.3 with Cl. A metal's count of O leaves out an added O₂. Its bond to O is broken or made if it passes that length by 0.15 Å on both sides. Coordinates are in Å from the middle of the defect's anions, or from the O that has most of a lone hole, as are a form's distances to the chosen site and to other forms. The film's change leaves out any atom that is added or taken out, with its bonds.", "film's_making": "The film is modelled by 8 cubic, periodic and stoichiometric cells of 168 atoms, with no surface and no hydrogen of their own. A learned potential cooled each from a melt, at 10 K/ps from 1,900 to 700 K, in a swollen box that it then released, which left it less dense, with wider voids. r²SCAN relaxed the cells to zero pressure, though a cube keeps a shear stress of about 1 GPa, and aged them: it put a vacancy (neutral, and +2) or a proton at each O, or a hydride beside each metal atom, relaxed, undid that and relaxed again, and kept any form that was over 0.04 eV lower with no O–O or metal–metal bond. A wider search can still find lower ones. A sputtered or ALD film isn't made so, and its structure may differ.", "known_errors": "At 30 sites of ten such defects in three compositions, r²SCAN's search was repeated with up to twice the starts and other random shakes. Of their 55 forms, 51 kept their energy within 0.05 eV. The other four differed by 0.3 to 0.5 eV (20 to 35% of r²SCAN's mean gap), two each way, so a search can miss a lower form. In cells four times as large, relaxed again in r²SCAN at the lower cutoff and with no new search, 55 formation energies moved by 0.13 eV, and 39 levels by 0.12 (root mean squares; both about 9% of that gap). Those of charged added O, of two holes and of two trapped electrons moved by up to 0.5. At the same structures, 16 r²SCAN levels differed in VASP by 0.04 eV, and 47 formation energies by 0.08 (root mean squares; 3 and 6% of that gap). From each method's conduction edge, 27 two-electron levels of added O, and of N, F or Cl in an O's place, lay on average 0.60 eV higher in r²SCAN than in the RPA with G₀W₀'s edge, and 0.42 higher in HSE06 (20 and 14% of G₀W₀'s gap). DD-PBE0's and HISS's differed from the RPA's by 2 and 4% of it (root mean squares).", "lab_check": "No energy or level of this defect in an amorphous film was compared with a measurement, so those and their trends with composition are unchecked. We found no sound measured energy of a peroxide of In, Ga or Zn. In crystals, the enthalpies of making Li₂O₂, SrO₂ and BaO₂ from their metals' oxides and O₂ were compared with measured ones, at 298 K and with r²SCAN's harmonic modes. HSE06's were too high by 0.29 eV for each added O (a root mean square; 49% of their size), which misses our bar of 0.2 eV, DD-PBE0's by 49%, HISS's by 41% and r²SCAN's by 27%. HSE06's changes between metals were off by 17% of the measured changes, within our bar of 50%. HSE06's gap of amorphous InGaZnO₄ is 21% under measured ones, and DD-PBE0's and HISS's are 8 to 9% over.", "cell": {"atoms": "In24 Ga24 Zn24 O96", "side_Å": 13.11, "film's_density_g/cm³": 5.53}, "site": "cell 1, site 111, an O that was chosen at random, apart from its cell's others", "cell's_gap_eV": {"r²SCAN": 1.36, "HSE06": 2.53, "DD-PBE0": 3.64, "HISS": 3.42, "HSE06, relaxed": 2.61}, "calculated_static_permittivity_in_the_correction": 11.0, "charges": [{"charge": "0", "starting_structures": "48", "it_is": "a peroxide ion", "bonds": ["O–O at 1.491 Å"], "its_anions": [{"atom": "O", "its_metals_(and_how_many_O_each_has)": "Zn at 2.00 Å (4 O), In at 2.12 Å (6 O), Zn at 2.35 Å (5 O), In at 2.64 Å (7 O)", "Bader_charge_e": -0.76}, {"atom": "O", "its_metals_(and_how_many_O_each_has)": "In at 2.09 Å (7 O)", "Bader_charge_e": -0.64}], "from_the_chosen_site_Å": 3.06, "film's_change": {"furthest_move": "In by 0.28 Å"}, "atoms_within_3.5_Å_xyz": "O 0.22 0.67 -0.25; O -0.22 -0.67 0.25; In -2.16 -0.45 -0.51; Zn -0.43 2.14 0.94; In 2.27 0.58 -0.78; O 1.63 -1.30 -1.84; Zn -0.42 1.98 -2.09; O -2.32 1.85 0.69; Ga 0.10 -2.41 -1.90; O 2.82 0.45 1.29; O -1.51 -1.64 -2.21; O -2.12 1.13 -2.11; O 0.18 1.84 2.73; O 1.43 1.32 -2.74; O -0.09 3.34 -0.64", "its_own_atoms'_wavenumbers_cm⁻¹": [875, 516, 462, 320, 217, 195], "highest_filled_Kohn–Sham_level,_where_it's_over_the_valence_edge_and_lies_at_the_defect,_from_the_conduction_edge_eV": {"r²SCAN": -1.06, "HSE06": -2.23, "DD-PBE0": -3.36, "HISS": -3.22, "HSE06, relaxed": -2.18}, "formation_energy_eV": {"r²SCAN": 0.93, "HSE06": 1.09, "DD-PBE0": 1.1, "HISS": 1.09, "HSE06, relaxed": 1.05}, "to_add_for_a_free_energy_eV": {"against": "0.2 bar of O₂"}}, {"charge": "−1", "starting_structures": "9, of which 9 spread the hole over many atoms", "no_form_in_r²SCAN": "r²SCAN found none here.", "the_hole_as_it_relaxed_in_HSE06_directly,_with_that_method's_lengths_and_spins": {"its_anions": [{"atom": "O", "its_metals_(and_how_many_O_each_has)": "Ga at 1.86 Å (5 O), Zn at 1.94 Å (5 O), In at 2.05 Å (5 O)", "spin": 0.05}], "atoms_with_at_least_0.1_of_the_hole's_spin": [{"atom": "O", "its_metals_(and_how_many_O_each_has)": "Zn at 1.95 Å (4 O), Ga at 1.99 Å (5 O), Zn at 2.03 Å (5 O)", "spin": 0.33, "is_the_defect's_own_atom": false}, {"atom": "O", "its_metals_(and_how_many_O_each_has)": "Zn at 1.96 Å (5 O), Zn at 2.02 Å (4 O), Zn at 2.10 Å (4 O), In at 2.15 Å (6 O)", "spin": 0.26, "from_the_first_Å": 2.79, "is_the_defect's_own_atom": false}, {"atom": "Zn", "spin": 0.11, "from_the_first_Å": 2.03, "is_the_defect's_own_atom": false}, {"atom": "O", "its_metals_(and_how_many_O_each_has)": "Ga at 1.90 Å (5 O), Zn at 1.92 Å (5 O), In at 2.08 Å (5 O)", "spin": 0.11, "from_the_first_Å": 2.61, "is_the_defect's_own_atom": false}], "from_the_chosen_site_Å": 3.98, "from_the_other_charges'_forms_Å": {"0": 2.1, "−2": 0.2}, "film's_change": {"furthest_move": "Ga by 1.08 Å", "move_over_0.5_Å": "2 Ga, 11 O and 1 In", "bonds_broken": "4 In–O and 4 Ga–O", "bonds_made": "3 In–O, 1 Ga–O and 2 Zn–O"}, "formation_energy_eV": {"HSE06, relaxed": -0.26}}}, {"charge": "−2", "starting_structures": "39", "it_is": "an oxide ion", "its_anions": [{"atom": "O", "its_metals_(and_how_many_O_each_has)": "Ga at 1.89 Å (5 O), Zn at 1.91 Å (5 O), In at 2.09 Å (5 O)", "Bader_charge_e": -1.3}], "from_the_chosen_site_Å": 3.74, "film's_change": {"furthest_move": "Ga by 1.13 Å", "move_over_0.5_Å": "2 Ga, 11 O and 1 In", "bonds_broken": "3 In–O and 4 Ga–O", "bonds_made": "2 In–O, 1 Ga–O and 2 Zn–O"}, "atoms_within_3.5_Å_xyz": "O 0.00 0.00 0.00; Ga 0.48 -0.28 -1.80; Zn 0.64 -1.52 0.97; In -1.73 1.15 -0.24; O 1.57 -1.77 -1.14; O -1.29 0.52 -2.31; O -0.47 2.85 -0.49; O 1.88 1.01 -2.02; O -2.86 -0.34 0.83; O 2.60 -1.00 1.24; O -0.32 -1.25 2.81; In 1.58 2.64 -0.78; Zn -1.95 -0.15 2.56", "its_own_atoms'_wavenumbers_cm⁻¹": [627, 521, 246], "formation_energy_eV": {"r²SCAN": -1.73, "HSE06": -1.96, "DD-PBE0": -2.92, "HISS": -2.97, "HSE06, relaxed": -2.02}, "of_which_the_images'_correction_in_r²SCAN_eV": 0.47, "to_add_for_a_free_energy_eV": {"against": "0.2 bar of O₂"}}], "between_the_charges'_forms_in_r²SCAN_Å": {"0 and −2": 2.0}, "levels_from_the_conduction_edge_eV": {"(0/−2)": {"r²SCAN": -1.33, "HSE06": -1.52, "DD-PBE0": -2.01, "HISS": -2.03, "HSE06, relaxed": -1.54}, "(0/−1)": {"HSE06, relaxed": -1.31}, "(−1/−2)": {"HSE06, relaxed": -1.76}}, "those_levels_over_the_valence_edge_eV": {"(0/−2)": {"r²SCAN": 0.03, "HSE06": 1.01, "DD-PBE0": 1.63, "HISS": 1.39, "HSE06, relaxed": 1.07}, "(0/−1)": {"HSE06, relaxed": 1.29}, "(−1/−2)": {"HSE06, relaxed": 0.85}}, "correlation_energy_U,_the_second_electron's_level_less_the_first's_eV": {"HSE06, relaxed": -0.45}, "stablest_of_these_charges_at_the_conduction_edge,_before_any_hop": {"r²SCAN": "−2", "HSE06": "−2", "DD-PBE0": "−2", "HISS": "−2", "HSE06, relaxed": "−2"}, "those_methods_agree_on_it": true, "note_on_the_runs": "A run of rough relaxations has up to four, with the time of all and the steps of the longest.", "run_times": ["rough r²SCAN relaxations of a search, in our DFT code, 36 runs (168 to 169 atoms): 103 to 2,861 s each on 4 vCPUs (AMD EPYC, Intel Xeon).", "relaxations with a learned potential, and not DFT, 2 runs (169 atoms): 6 to 7 s each on one shared H100.", "r²SCAN relaxation and single point, in our DFT code, 3 runs (168 to 169 atoms): 196 to 423 s each on 8 vCPUs (AMD EPYC, Intel Xeon).", "single points in HSE06, DD-PBE0, HISS, with the search for lower states, in our DFT code, 2 runs (169 atoms): 42 to 48 s each on one H100.", "HSE06 relaxation and single point, in our DFT code, 3 runs (169 atoms): 25 to 66 s each on one H100.", "r²SCAN force constants by finite differences, in our DFT code, 3 runs (168 to 169 atoms): 247 to 849 s each on 8 vCPUs (AMD EPYC, Intel Xeon).", "the molecule O₂ in each method, in our DFT code (2 atoms): 229 s on 8 vCPUs (AMD EPYC).", "rough r²SCAN relaxations of a search, in our DFT code (168 atoms): 42 s on 8 vCPUs (AMD EPYC).", "r²SCAN relaxation and single point, in our DFT code (168 atoms): 12 s on one H200.", "single points in HSE06, DD-PBE0, HISS, with the search for lower states, in our DFT code (168 atoms): 39 s on one H200.", "HSE06 relaxation and single point, in our DFT code (168 atoms): 20 s on one H200.", "single points in r²SCAN, HSE06, DD-PBE0, HISS, with the search for lower states, in our DFT code (168 atoms): 120 s on one H200.", "single points in HSE06, with the search for lower states, in our DFT code (168 atoms): 39 s on one H200."]}